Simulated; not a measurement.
{"formula": "Ca3Hg", "space_group": "Pnma", "property": "magnetic ground state among collinear orders", "method": {"name": "r²SCAN", "program": "dft", "known_error": "On metals with no moment on V to Ni or in an f shell in our tests, it told rightly whether a magnet has a net moment or is an antiferromagnet in 4 of 7, gave moments to 7 of 18 that have no magnetic order, and made weak magnets' moments several times too large. Its competing phases and elements may have used one too. Put on one zero, their energies agreed within 0.13 meV per atom in nine of ten, but about one magnetic run in fifty ended in another state."}, "notes": ["The moments are spins alone, and a site's is that within a sphere whose radius is about 0.4 of its atom's shortest bond.", "The polarisation is averaged over about 0.1 eV.", "The values leave out spin–orbit coupling.", "r²SCAN can give a metal moments that are too large, or that the real one lacks, and can choose the wrong order."], "caution": "Some of these results are doubtful; see the notes after them.", "structure": {"cell": {"a": 8.362, "b": 9.875, "c": 6.802}, "sites": [["Ca", "4c", 0.0328, 0.25, 0.1274], ["Ca", "8d", 0.1729, 0.0616, 0.6514], ["Hg", "4c", 0.3764, 0.25, 0.9473]], "relaxed_in": "r²SCAN", "starting_structure": "a calculated one from the Materials Project"}, "values": {"magnetic_order": "ferromagnetic", "kind_of_order_is_decided_in_this_method": false, "net_moment_μB_per_formula_unit": 0.04, "magnetisation_T": 0.004, "site_moments_μB": {"Hg": -0.11}, "spin_polarisation_at_fermi_level_percent": 52, "list_of_orders": [{"order": "parallel spins", "energy_meV_per_magnetic_atom": 0}, {"order": "no moments", "energy_meV_per_magnetic_atom": 40}]}, "ground_state": {"method": "r²SCAN", "program": "dft", "energy_above_hull_meV_per_atom": 0}, "notes_on_the_results": {"notes": ["By their coarse meshes of k-points, the list's energies can be several meV off.", "Only estimates put some other structures of this formula higher, so one may still be lower. They rest partly on a stored DFT result in the DFT code's r²SCAN, and partly on structures that a learned potential relaxed, and DFT didn't.", "The magnetic order is undecided, since no order with opposed spins was tried. The values are for parallel spins.", "This is the lowest state found from two collinear starts. The list's distances and energies, per Hg, are from rougher runs with fewer k-points, on the structure relaxed from parallel spins. With the two compared states relaxed and with the full k-points, the best other state lies 28 meV per Hg higher.", "Spin–orbit coupling takes the ground state's density of states at the Fermi level from 0.48 to 0.90 per eV per atom. So large a change may come from a sharp peak, and is then unreliable."]}}